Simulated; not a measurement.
{"formula": "Ba2PbUO6", "space_group": "Fm-3m", "property": "band gap", "method": {"name": "HSE06, without phonons or spin–orbit coupling, but for the values that name the coupling", "program": "dft", "known_error": "In our three tests on gaps that end in an empty f level, HSE06 without spin–orbit coupling lay 0 to 1.1 eV above the measured optical gap."}, "notes": ["The change that spin–orbit coupling makes to the gap is from HSE06 made self-consistent with it."], "structure": {"cell": {"a": 8.961}, "sites": [["Ba", "8c", 0.25, 0.25, 0.25], ["Pb", "4a", 0, 0, 0], ["U", "4b", 0.5, 0.5, 0.5], ["O", "24e", 0.2686, 0, 0]], "relaxed_in": "r²SCAN", "starting_structure": "a calculated one from the Materials Project"}, "values": {"band_gap_eV": 2.58, "gap_type": "direct", "valence_top_at": "L", "conduction_bottom_at": "L", "least_direct_gap_eV": 2.58, "band_gap_with_spin_orbit_eV": 2.46, "gap_type_with_spin_orbit": "indirect, but nearly direct", "least_direct_gap_with_spin_orbit_eV": 2.48}, "ground_state": {"method": "r²SCAN", "program": "dft", "energy_above_hull_meV_per_atom": 115, "band_gap_eV": 1.21, "band_gap_with_spin_orbit_eV": 1.1, "magnetic_order": "none"}, "run_times": {"this_property": ["HSE06 single point with band energies, 2 runs (10 atoms): 20 s (3×3×3 k-mesh, bands at 2 k-points) and 71 s (5×5×5 k-mesh, bands at 4 k-points) on 16 vCPUs (AMD EPYC).", "HSE06+SOC single point with band energies (10 atoms, 3×3×3 k-mesh, bands at 2 k-points): 78 s on 16 vCPUs (AMD EPYC).", "Together these used 45 vCPU-minutes."]}}